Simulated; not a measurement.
{"formula": "SrVCoP2", "space_group": "I-4m2", "property": "relaxed structure and formation energy", "method": {"name": "r²SCAN", "program": "dft", "known_error": "On magnetic metals in our tests, it missed measured formation enthalpies by 0.08 eV per atom and volumes by 2% on average. Its competing phases and elements may have used any of our builds. Put on one zero, their energies agreed within 0.13 meV per atom in nine of ten, but about one magnetic run in fifty ended in another state."}, "notes": ["A learned potential took the relaxation's first steps, and DFT finished it. No distortion of lower symmetry was looked for, except any that an order of spins or orbitals brings, so the crystal may be unstable against one.", "The hull is built from a list of measured and predicted phases of these elements, in the same method. Most of those were relaxed by a learned potential and then loosely by DFT, which in a few left the potential's cell as it was.", "In our tests the cohesive energies of 22 transition metals missed by 0.4 eV per atom on average, and a compound carries its elements' errors in proportion.", "The states at the Fermi level are averaged over about 0.1 eV.", "Our list of phases has no other structure of this formula, so none was compared.", "r²SCAN puts the magnetic metals Cr, Fe and Co too low in energy beside many of their compounds, so one that has been made can seem unstable, most of all where that element is among its competing phases. In our tests, the formation energies of CoSb, Co₂P, Zr₂Co, HfCo₂, FeGe, FeSi and Cr₃Si lay about 0.1 to 0.2 eV per atom above measured ones, but those of Pt's alloys with Cr or Fe (CrPt₃, FePt, FePt₃ and Fe₃Pt) lay about as far below.", "r²SCAN can give a metal moments that are too large, or that the real one lacks, and can choose the wrong order."], "caution": "Some of these results are doubtful; see the notes after them.", "values": {"formation_energy_eV_per_atom": -0.912, "energy_above_hull_meV_per_atom": 91, "cohesive_energy_eV_per_atom": 4.5, "band_gap_eV": 0.0, "states_at_fermi_level_per_eV_per_atom": 0.66, "unenhanced_sommerfeld_coefficient_mJ_per_K2_per_mol_of_atoms": 1.55, "density_g_per_cm3": 4.83, "volume_Å3_per_atom": 17.85, "magnetic_order": "antiferromagnetic", "kind_of_order_is_decided_in_this_method": false, "net_moment_μB_per_formula_unit": 0.0, "dimensions_of_bonding": 3, "is_polar": false, "nearest_neighbours_Å": {"Co–P": 2.31, "V–P": 2.31, "Sr–P": 3.23}, "neighbours": {"Sr": "8 P at 3.23 Å [SrP₈ cube]", "V": "4 P at 2.31 Å and 4 Co at 2.70 Å [VP₄ tetrahedron]", "Co": "4 P at 2.31 Å and 4 V at 2.70 Å [CoP₄ tetrahedron]", "P": "2 V at 2.31 Å, 2 Co at 2.31 Å and 4 Sr at 3.23 Å"}, "shortest_distances_of_other_pairs_Å": {"Sr–V": 3.6, "Sr–Co": 3.6, "Sr–Sr": 3.82, "V–V": 3.82, "Co–Co": 3.82}, "lowest_mixture_of_other_formulas": [{"formula": "VCoP", "space_group": "Pnma", "share_of_atoms": 0.6, "formation_energy_eV_per_atom": -0.838, "structure_is_from": "the Materials Project"}, {"formula": "SrP", "space_group": "P-62m", "share_of_atoms": 0.4, "formation_energy_eV_per_atom": -1.251, "structure_is_from": "the Materials Project"}], "energy_above_that_mixture_meV_per_atom": 91}, "structure": {"cell": {"a": 3.822, "c": 12.224}, "sites": [["Sr", "2a", 0, 0, 0], ["V", "2c", 0, 0.5, 0.25], ["Co", "2d", 0, 0.5, 0.75], ["P", "4e", 0, 0, 0.3555]], "relaxed_in": "r²SCAN", "before_relaxation": {"source": "a calculated one from the Alexandria database", "space_group": "I-4m2", "cell": {"a": 3.841, "c": 12.061}, "sites": [["Sr", "2a", 0, 0, 0], ["V", "2c", 0, 0.5, 0.25], ["Co", "2d", 0, 0.5, 0.75], ["P", "4e", 0, 0, 0.3557]]}}, "notes_on_the_results": {"notes": ["Through its 8 P, Sr shares faces with 4 Sr, edges with 4 Sr, 4 V and 4 Co, and corners with 8 V and 8 Co. Through its 4 P, V shares edges with 4 Sr and 4 Co, and corners with 8 Sr and 4 V (V–P–V 112°). Through its 4 P, Co shares edges with 4 Sr and 4 V, and corners with 8 Sr and 4 Co (Co–P–Co 112°).", "The formation energy is relative to fcc Sr (ferromagnetic in r²SCAN, unlike the real metal; the moments lower that metal by about 8 meV per Sr atom), bcc V, ferromagnetic fcc Co (lower in r²SCAN than its usual form) and black P (measured enthalpies usually start from red P or else from white P, which lies higher).", "The magnetic order is undecided, since the lowest states are too close to rank with confidence."]}, "run_times": {"relaxation_and_ground_state": ["The learned potential PET-OMat, first guess at the structure, which DFT may not use (5 atoms): 13 s on 4 vCPUs (AMD EPYC).", "r²SCAN single point, 14 runs: from 10 s (5 atoms, 100 k-points, spin-polarised) to 38 s (5 atoms, 972 k-points, spin-polarised) on 4 vCPUs (Intel Xeon), summing to 5.6 min.", "r²SCAN single point, 7 runs (spin-polarised): from 6 s (10 atoms, 288 k-points, light settings) to 45 s (20 atoms, 128 k-points, light settings) on 16 vCPUs, summing to 2.8 min.", "r²SCAN relaxation, 2 runs (5 atoms, 400 k-points, spin-polarised, 5 steps): 29 to 31 s each on 4 vCPUs (Intel Xeon).", "r²SCAN relaxation, 2 runs (10 atoms, spin-polarised, 5 steps): 23 s (200 k-points) and 35 s (512 k-points) on 16 vCPUs (Intel Xeon).", "r²SCAN single point with band energies (10 atoms, 512 k-points, bands at 126 k-points, spin-polarised): 13 s on 16 vCPUs (AMD EPYC).", "Together these used 92 vCPU-minutes."]}}